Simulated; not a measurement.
{"formula": "Li4GaRhO6", "space_group": "C2", "property": "band gap", "method": {"name": "HSE06, without phonons or spin–orbit coupling", "program": "dft", "known_error": "In our one test on a magnet of a 4d or 5d metal HSE06's gap was about 2 eV wider than the measured one, and in 44 magnetic insulators of 3d metals it missed by 0.7 eV on average."}, "notes": ["The least direct gap is taken within one spin.", "HSE06's band edges were sought on its k-mesh, at points where the ground state's bands lie at or near their edges, and where its own levels pointed to a narrower gap. So a place that symmetry doesn't fix is usually taken from those bands, and is only rough.", "Coordinates of k are in the reciprocal axes of the conventional cell.", "The remaining notes are on the crystal's structure and ground state.", "Without a U, r²SCAN can turn an insulating oxide or halide with moments into a metal.", "r²SCAN can give a metal moments that are too large, or that the real one lacks, and can choose the wrong order."], "caution": "Some of these results are doubtful; see the notes after them.", "structure": {"cell": {"a": 5.064, "b": 8.75, "c": 5.052, "beta": 109.75}, "sites": [["Li", "2a", 0, 0, 0], ["Li", "2a", 0, 0.3202, 0], ["Li", "2a", 0, 0.6677, 0], ["Li", "2b", 0, 0.1621, 0.5], ["Ga", "2b", 0, 0.495, 0.5], ["Rh", "2b", 0, 0.8292, 0.5], ["O", "4c", 0.2254, 0.6628, 0.7327], ["O", "4c", 0.245, 0.8367, 0.2702], ["O", "4c", 0.2494, 0.4841, 0.2692]], "relaxed_in": "r²SCAN", "starting_structure": "a calculated one from the Open Quantum Materials Database"}, "values": {"band_gap_eV": 0.88, "gap_type": "indirect", "valence_top_at": "near k = (0.33, 1, −0.33)", "conduction_bottom_at": "zone-boundary point k = (0.5, 0.5, −0.5)", "least_direct_gap_eV": 0.97, "least_direct_gap_at": "zone-boundary point k = (0.5, 0.5, −0.5)"}, "ground_state": {"method": "r²SCAN", "program": "dft", "energy_above_hull_meV_per_atom": 23, "band_gap_eV": 0.0, "magnetic_order": "ferromagnetic", "kind_of_order_is_decided_in_this_method": false}, "notes_on_the_results": {"notes": ["Both edges belong to the minority spin.", "HSE06 can hold up moments and open a false gap in a compound of a 4d or 5d metal that is really a metal, as many ruthenates and molybdates are.", "The structure was relaxed as a metal's, since r²SCAN leaves it no gap.", "The remaining notes are on the crystal's structure and ground state.", "The magnetic order is undecided, since the lowest states are too close to rank with confidence.", "The ground state leaves out spin–orbit coupling, which is strong on Rh, and can change or remove the moments, and with them the order and any gap."]}, "run_times": {"this_property": ["HSE06 single point with band energies, 3 runs (12 atoms, 135 k-points, spin-polarised): from 56 s to 1.8 min (both of those: bands at 17 k-points) on 16 vCPUs, summing to 4.2 min.", "PBEsol+U single point (12 atoms, 3×3×3 k-mesh, spin-polarised): 11 s on 4 vCPUs (Intel Xeon).", "PBEsol+U search for the lowest filling of the orbitals (12 atoms, 3×3×3 k-mesh, spin-polarised, light settings): 54 s on 4 vCPUs (AMD EPYC).", "PBEsol+U single point, 4 runs (12 atoms, 3×3×3 k-mesh, spin-polarised): 5 to 6 s each on 4 vCPUs (AMD EPYC), summing to 21 s.", "Together these used 73 vCPU-minutes."]}}